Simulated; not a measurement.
{"material": "amorphous Ge₄₆Se₂₇Te₂₇", "family": "selector and phase-change alloys", "design": {"base": "Ge", "second": "Te", "second_percent": 27, "third": "Se", "third_percent": 27, "fourth": null, "fourth_percent": 0}, "nominal_atomic_percent": {"Ge": 46.0, "Se": 27.0, "Te": 27.0}, "method": "One cell of this glass, which learned potentials quenched from the melt and DFT then relaxed. One cell's values scatter about the glass's. The melts were cooled under a load, which was chosen to bring six trial glasses near their measured densities. So fast a quench leaves more disorder than a real glass has, and the composition may really crystallise or unmix. VASP then calculated the cells in r²SCAN+rVV10 at one k-point, without spin. A cell counts as relaxed if no force is over 0.15 eV/Å. A learned potential proposes how the ions follow a strain or a field, and directions in which it slides are pinned. That can leave one cell's modulus a fifth too high. The moduli are Voigt's averages, an upper bound. Neighbours are counted within 0.4 Å of the sum of their covalent radii but not across four-membered rings, and their means are over the atoms. The mean bond length averages each kind of bond's median. The formation energy is from the elements' crystals and molecules, whose runs had their own cutoff and k-meshes, with no correction. The electrons' responses are plain r²SCAN's. The spectrum is of independent electrons on a finer mesh, with the empty bands raised by HSE06's shift. Tauc's line is fitted where α is 100,000 to 400,000 per cm. The index is at 1550 nm, from that spectrum alone. The index leaves out the defects' absorption, below the Tauc gap or under 0.25 eV in r²SCAN. A nearly gapless cell's index can be a fifth from the others'.", "check_against_measurements": {"summary": "Against measurements on chalcogenide films and glasses, this method's mean error, and its root-mean-square error in a change, were: density 3% low and 4% (32 cases, and 1 with no value); Young's modulus 14% low and 20% (32 cases); index 7% high and 11% (18 cases); dielectric constant κ 4% high and 24% (8 cases, and 2 with no value); Tauc gap 22% low and 29% (27 cases). Over amorphous materials of all sorts, they were 1% high and 2% for 50 bond lengths, and 1% high and 13% for 53 coordination numbers. Between like materials the Tauc gap did no better than predicting no change. There were too few cases to judge dielectric constant κ. No formation energy or thermal conductivity was compared.", "properties": {"density": {"bar": "met", "least_change_taken_as_resolved": "10%"}, "Young's modulus": {"bar": "missed, with an error in a change of 20%, against a bar of 13% and 44% for predicting no change", "least_change_taken_as_resolved": "22%"}, "refractive index": {"bar": "missed, with an error in a change of 11%, against a bar of 3.5% and 22% for predicting no change", "least_change_taken_as_resolved": "13%"}, "mean bond length": {"bar": "missed, with an error in a change of 2.7% among films, against a bar of 2% and 22% for predicting no change", "least_change_taken_as_resolved": "4%"}, "mean coordination number": {"bar": "missed, with an error in a change of 13% (15% among films), against a bar of 10% and 69% for predicting no change", "least_change_taken_as_resolved": "17%"}}, "failed": {"Tauc gap, between like materials": "an error in a change of 29%, against a bar of 9% and 24% for predicting no change"}}, "atoms_in_the_cell": {"Ge": 46, "Se": 27, "Te": 27}, "density_g_per_cm3": 5.04, "youngs_modulus_gpa": 25.339, "mean_coordination": 2.92, "mean_bond_length_angstrom": 2.601, "formation_energy_ev_per_atom": -0.036, "bulk_modulus_gpa": 20.307, "shear_modulus_gpa": 9.806, "failures": [], "structure_from_the_learned_potential": {"cubic_cell_side_angstrom": 14.283, "positions_angstrom": {"Ge": [[2.261, 0.774, 11.711], [9.488, 0.833, 9.848], [2.161, 3.607, 9.646], [6.363, 1.205, 11.844], [12.564, 9.5, 3.85], [5.065, 12.251, 11.995], [11.375, 12.029, 1.709], [4.62, 11.524, 5.698], [9.318, 7.988, 5.567], [2.651, 12.763, 6.644], [2.713, 10.902, 0.704], [9.026, 8.186, 9.743], [13.171, 3.722, 10.407], [2.326, 13.083, 1.855], [10.336, 3.804, 2.625], [7.136, 6.264, 0.558], [6.206, 8.292, 4.31], [0.77, 10.226, 8.573], [12.922, 3.983, 12.911], [9.852, 12.51, 12.626], [8.678, 10.47, 5.793], [10.757, 4.234, 0.012], [7.417, 2.456, 4.082], [11.616, 12.444, 7.269], [3.212, 1.76, 4.153], [1.45, 5.975, 3.24], [4.228, 8.297, 2.846], [0.413, 3.067, 5.163], [10.095, 0.658, 4.663], [3.704, 8.513, 10.783], [3.027, 0.392, 14.221], [12.729, 9.549, 13.728], [13.284, 6.379, 6.501], [0.426, 8.233, 3.043], [0.388, 12.616, 5.675], [4.347, 6.215, 12.808], [8.592, 0.784, 1.24], [11.731, 10.562, 10.224], [4.649, 9.709, 7.519], [5.174, 1.996, 7.392], [11.898, 13.902, 12.204], [1.13, 3.414, 0.519], [8.94, 4.164, 10.758], [7.106, 6.432, 11.453], [11.403, 6.162, 8.305], [7.776, 11.772, 7.929]], "Se": [[13.102, 14.233, 6.426], [3.315, 2.626, 1.015], [5.288, 3.128, 4.948], [11.377, 9.499, 1.62], [6.306, 4.607, 13.106], [6.021, 13.101, 6.84], [10.282, 10.163, 12.087], [3.846, 4.048, 8.035], [11.5, 7.393, 4.703], [7.764, 0.12, 3.656], [4.843, 9.944, 1.216], [12.592, 4.153, 5.836], [4.534, 14.243, 10.568], [6.198, 8.026, 13.185], [5.846, 7.824, 6.617], [10.469, 9.828, 8.391], [7.543, 2.389, 9.593], [0.623, 5.313, 13.439], [4.848, 6.299, 10.279], [9.06, 6.608, 7.606], [13.747, 9.268, 10.334], [9.253, 3.011, 5.398], [13.901, 10.395, 6.446], [7.872, 3.459, 1.972], [3.172, 3.11, 11.72], [12.346, 12.825, 10.007], [8.009, 6.802, 3.94]], "Te": [[14.282, 12.84, 3.078], [13.993, 4.081, 2.607], [2.497, 11.485, 12.478], [10.684, 11.714, 4.673], [3.773, 5.925, 1.916], [8.832, 12.152, 0.687], [2.391, 9.31, 4.378], [2.667, 1.052, 6.841], [0.273, 1.809, 9.276], [1.97, 12.393, 9.151], [0.477, 5.672, 9.634], [4.237, 13.551, 3.558], [5.766, 10.051, 9.905], [7.067, 10.663, 3.767], [11.189, 6.874, 10.823], [5.486, 13.819, 0.075], [13.271, 12.232, 13.861], [2.125, 5.184, 5.594], [9.669, 6.586, 13.865], [13.957, 1.648, 13.617], [2.495, 8.258, 8.251], [11.003, 3.55, 8.913], [7.882, 13.221, 11.03], [9.607, 2.447, 12.761], [1.043, 8.856, 0.563], [9.344, 13.959, 7.39], [11.192, 1.237, 2.103]]}}, "structure_relaxed_by_dft": {"cubic_cell_side_angstrom": 14.323, "positions_angstrom": {"Ge": [[2.297, 0.766, 11.74], [9.508, 0.932, 9.878], [2.217, 3.573, 9.677], [6.249, 1.19, 11.917], [12.344, 9.359, 3.814], [5.153, 12.208, 12.118], [11.488, 12.051, 1.731], [4.592, 11.572, 5.574], [9.317, 7.909, 5.614], [2.635, 12.696, 6.74], [2.631, 11.002, 0.723], [9.013, 8.09, 9.795], [13.221, 3.767, 10.412], [2.296, 13.21, 1.863], [10.251, 3.878, 2.597], [7.011, 6.384, 0.556], [6.176, 8.239, 4.227], [0.731, 10.191, 8.593], [12.93, 4.065, 12.933], [9.83, 12.6, 12.698], [8.627, 10.364, 5.837], [10.77, 4.382, 14.31], [7.489, 2.444, 4.118], [11.628, 12.404, 7.301], [3.213, 1.777, 4.261], [1.292, 6.037, 3.248], [4.133, 8.352, 2.832], [0.582, 3.066, 5.153], [10.206, 0.598, 4.589], [4.117, 8.48, 10.7], [3.007, 0.465, 14.262], [12.657, 9.552, 13.735], [13.967, 6.209, 6.872], [0.302, 8.345, 3.097], [0.391, 12.648, 5.729], [4.366, 6.252, 12.557], [8.519, 0.775, 1.223], [11.675, 10.572, 10.289], [4.769, 9.733, 7.433], [5.223, 1.92, 7.491], [11.916, 13.916, 12.288], [1.092, 3.398, 0.526], [9.022, 4.245, 10.667], [7.367, 6.34, 11.66], [11.462, 6.23, 8.324], [7.76, 11.826, 7.831]], "Se": [[13.092, 14.227, 6.481], [3.301, 2.637, 1.061], [5.388, 3.078, 5.077], [11.25, 9.484, 1.6], [6.269, 4.635, 13.239], [6.01, 13.136, 6.781], [10.232, 10.233, 12.18], [3.834, 4.025, 8.012], [11.538, 7.338, 4.886], [7.817, 0.104, 3.65], [4.75, 9.986, 1.186], [12.892, 4.161, 6.098], [4.528, 14.169, 10.617], [6.232, 8.071, 13.124], [5.849, 7.753, 6.526], [10.35, 9.771, 8.499], [7.591, 2.552, 9.544], [0.583, 5.369, 13.568], [5.305, 6.245, 10.142], [9.041, 6.521, 7.674], [13.665, 9.184, 10.301], [9.397, 2.938, 5.38], [13.953, 10.362, 6.432], [7.775, 3.498, 2.013], [3.239, 3.114, 11.747], [12.288, 12.85, 10.099], [8.044, 6.784, 3.902]], "Te": [[0.076, 13.416, 3.216], [13.987, 4.03, 2.651], [2.528, 11.403, 12.48], [10.708, 11.527, 4.731], [3.599, 5.997, 1.877], [8.894, 12.233, 0.767], [2.305, 9.381, 4.425], [2.688, 0.971, 6.921], [0.289, 1.83, 9.281], [1.814, 12.41, 9.221], [0.583, 5.723, 9.631], [4.269, 13.698, 3.53], [6.16, 10.028, 9.7], [7.039, 10.649, 3.795], [11.244, 6.867, 10.965], [5.517, 13.973, 0.005], [13.31, 12.202, 13.891], [2.161, 5.329, 5.6], [9.601, 6.69, 13.666], [13.962, 1.675, 13.584], [2.608, 8.301, 8.296], [11.042, 3.606, 8.918], [7.891, 13.34, 11.064], [9.514, 2.674, 12.761], [0.911, 8.995, 0.627], [9.395, 14.011, 7.408], [11.149, 1.362, 1.978]]}}, "run_times": ["melt and quench on a learned NEP in LAMMPS, and an anneal on PET-MAD-S 1.6, 6 runs (100 atoms): 879 to 1,180 s each on 4 vCPUs (AMD EPYC, Intel Xeon).", "r²SCAN+rVV10 relaxation in VASP, 6 runs (100 atoms): 542 to 2,140 s each on 16 vCPUs (AMD EPYC, Intel Xeon).", "r²SCAN response to a field in VASP, 3 runs (100 atoms): 2,929 to 3,742 s each on 16 vCPUs (AMD EPYC).", "r²SCAN+rVV10 force constants in VASP, 3 runs (100 atoms): 640 to 891 s each on 16 vCPUs (AMD EPYC).", "r²SCAN+rVV10 elastic constants in VASP, 6 runs (100 atoms): 926 to 1,493 s each on 16 vCPUs (AMD EPYC).", "HSE06 levels in VASP, 4 runs (100 atoms): 207 to 257 s each on 16 vCPUs (AMD EPYC).", "r²SCAN optical spectrum in VASP, 4 runs (100 atoms): 431 to 939 s each on 16 vCPUs (AMD EPYC, Intel Xeon).", "r²SCAN response to a field in VASP, with no result: 91 s on 16 vCPUs (AMD EPYC)."]}